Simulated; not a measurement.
{"series": "A radical breaks one of a surface atom's bonds (the etchant: Cl; the atom's end groups: F; the atom's bonds to the solid: 3; the atom that the radical attacks: the reacting one; the kind of bond: one to the solid)", "what_changes": "the surface and its site", "about": "These values are gathered from the members' own records, and the series may have further members that aren't given here. A pair of members is compared in the methods that have both. The methods disagree on it if two put it in opposite orders, each by more than any stated margin, and it's otherwise too close to tell if one is within that margin. Signs are counted likewise. A percentage is null where the mean size is within the margin. Agreement between methods doesn't show that they're right.", "quantities": [{"quantity": "the barrier from the lowest earlier minimum on the surface to the saddle, in eV", "methods_and_checks": [{"for": ["Ge(100)-(2×1), with one F on each dimer atom; site 1; (*Ge)₂(*GeF)GeF; bond to *GeF (a dimer bond)", "Si(100)-(2×1), with one F on each dimer atom; site 1; (*Si)₂(*SiF)SiF; bond to *SiF (a dimer bond)", "amorphous SiO₂ with 4.1 F per nm²; site 1; (*O)₃SiF; bond to *O (a back bond)", "β-Si₃N₄(0001) with 6.0 F and 6.0 NH per nm²; site 1; (*N)₂(*NH)SiF; bond to *NH (a back bond)"], "about": "Plane-wave PAW DFT on slabs in the DFT code, with no zero-point terms. A learned potential proposed the structures, r²SCAN+rVV10 converged them, and any other method is a single point on those. For five abstractions of H from silanes and germane by H or Br atoms in the gas, whose measured activation energies are 0.03 to 0.22 eV, r²SCAN+rVV10 and HSE06-D3(BJ) gave no barrier, and CCSD(T) on r²SCAN+rVV10's paths was 67% too low, so all missed our mark. The highest step of one atom's removal didn't predict the measured activation energies of eight whole etches of Si and SiO₂, and missed our mark. Three of those, all by halogens or their atoms, had a stage for which no path to a stable product was found, and the other five were off by 0.8 eV on average (about 80%). RPBE has no dispersion term, so can put a state that dispersion binds, as it does a large adsorbed molecule, far too high. The methods' agreement is therefore also counted without it. A value “on a cluster” is a hybrid's on the slab, corrected to the named method on a cluster that is cut from it, and so isn't independent of that hybrid's."}, {"for": ["Si(111), with one F on each top Si atom; site 1; (*Si)₃SiF; bond to *Si (a back bond)"], "about": "Plane-wave PAW DFT on slabs in the DFT code, with no zero-point terms. A learned potential proposed the structures, r²SCAN+rVV10 converged them, and any other method is a single point on those. For five abstractions of H from silanes and germane by H or Br atoms in the gas, whose measured activation energies are 0.03 to 0.22 eV, r²SCAN+rVV10 and HSE06-D3(BJ) gave no barrier, and CCSD(T) on r²SCAN+rVV10's paths was 67% too low, so all missed our mark. The highest step of one atom's removal didn't predict the measured activation energies of eight whole etches of Si and SiO₂, and missed our mark. Three of those, all by halogens or their atoms, had a stage for which no path to a stable product was found, and the other five were off by 0.8 eV on average (about 80%). RPBE has no dispersion term, so can put a state that dispersion binds, as it does a large adsorbed molecule, far too high. The methods' agreement is therefore also counted without it."}], "members": [{"member": "Ge(100)-(2×1), with one F on each dimer atom; site 1; (*Ge)₂(*GeF)GeF; bond to *GeF (a dimer bond)", "note": "A path with no barrier was found. Its path was found by leading the etchant in along one line, and a free one may react elsewhere first."}, {"member": "Si(100)-(2×1), with one F on each dimer atom; site 1; (*Si)₂(*SiF)SiF; bond to *SiF (a dimer bond)", "note": "A path with no barrier was found. A search for the etchant's first reaction there has a record of its own. Its path was found by leading the etchant in along one line, and a free one may react elsewhere first."}, {"member": "Si(111), with one F on each top Si atom; site 1; (*Si)₃SiF; bond to *Si (a back bond)", "note": "The etchant first binds elsewhere (Si48–Cl73), so the path starts from there. One of its states has partly filled levels, and so no true spin state."}, {"member": "amorphous SiO₂ with 4.1 F per nm²; site 1; (*O)₃SiF; bond to *O (a back bond)", "note": "Its own record lists a doubt.", "r²SCAN+rVV10": 1.16, "CCSD(T) on a cluster": 1.6, "HSE06-D3(BJ)": 1.22, "rev-vdW-DF2": 1.02, "RPBE": 0.75, "ωB97M-V on a cluster": 1.37}, {"member": "β-Si₃N₄(0001) with 6.0 F and 6.0 NH per nm²; site 1; (*N)₂(*NH)SiF; bond to *NH (a back bond)", "note": "Its own record lists a doubt. Its saddle is very loose, or another motion's. DFT also followed a path whose top lies 0.32 eV lower. It was passed over for a side reaction or for its product, so there may be an easier way. It rests on a state in which the gas has taken part of an electron from the slab with no covalent bond, which semilocal DFT probably puts too low.", "r²SCAN+rVV10": 4.28, "CCSD(T) on a cluster": 4.38, "HSE06-D3(BJ)": 4.15, "rev-vdW-DF2": 4.21, "RPBE": 4.26, "ωB97M-V on a cluster": 4.34}], "agreement": {"margin": 0.03, "all methods but CCSD(T) on a cluster and RPBE and ωB97M-V on a cluster": {"on_each_member's_sign": {"agree": 2, "disagree": 0}, "on_each_pair's_order": {"agree": 1, "disagree": 0}}, "all methods": {"on_each_member's_sign": {"agree": 2, "disagree": 0}, "on_each_pair's_order": {"agree": 1, "disagree": 0}}, "HSE06-D3(BJ) against r²SCAN+rVV10": {"on_each_member's_sign": {"agree": 2, "disagree": 0}, "on_each_pair's_order": {"agree": 1, "disagree": 0}, "mean_difference": -0.035, "mean_absolute_difference_as_percent_of_the_mean_size": 3.5, "mean_absolute_difference_in_changes_between_members_as_percent_of_their_mean_size": 6.1}, "rev-vdW-DF2 against r²SCAN+rVV10": {"on_each_member's_sign": {"agree": 2, "disagree": 0}, "on_each_pair's_order": {"agree": 1, "disagree": 0}, "mean_difference": -0.105, "mean_absolute_difference_as_percent_of_the_mean_size": 3.9, "mean_absolute_difference_in_changes_between_members_as_percent_of_their_mean_size": 2.2}, "CCSD(T) on a cluster against r²SCAN+rVV10": {"on_each_member's_sign": {"agree": 2, "disagree": 0}, "on_each_pair's_order": {"agree": 1, "disagree": 0}, "mean_difference": 0.27, "mean_absolute_difference_as_percent_of_the_mean_size": 9.9, "mean_absolute_difference_in_changes_between_members_as_percent_of_their_mean_size": 10.9}, "RPBE against r²SCAN+rVV10": {"on_each_member's_sign": {"agree": 2, "disagree": 0}, "on_each_pair's_order": {"agree": 1, "disagree": 0}, "mean_difference": -0.215, "mean_absolute_difference_as_percent_of_the_mean_size": 7.9, "mean_absolute_difference_in_changes_between_members_as_percent_of_their_mean_size": 12.5}, "ωB97M-V on a cluster against r²SCAN+rVV10": {"on_each_member's_sign": {"agree": 2, "disagree": 0}, "on_each_pair's_order": {"agree": 1, "disagree": 0}, "mean_difference": 0.135, "mean_absolute_difference_as_percent_of_the_mean_size": 5.0, "mean_absolute_difference_in_changes_between_members_as_percent_of_their_mean_size": 4.8}}}, {"quantity": "the largest rise on the whole way from the reactants to the products, any desorption included, in eV", "methods_and_checks": [{"for": ["Ge(100)-(2×1), with one F on each dimer atom; site 1; (*Ge)₂(*GeF)GeF; bond to *GeF (a dimer bond)", "Si(100)-(2×1), with one F on each dimer atom; site 1; (*Si)₂(*SiF)SiF; bond to *SiF (a dimer bond)", "amorphous SiO₂ with 4.1 F per nm²; site 1; (*O)₃SiF; bond to *O (a back bond)", "β-Si₃N₄(0001) with 6.0 F and 6.0 NH per nm²; site 1; (*N)₂(*NH)SiF; bond to *NH (a back bond)"], "about": "Plane-wave PAW DFT on slabs in the DFT code, with no zero-point terms. A learned potential proposed the structures, r²SCAN+rVV10 converged them, and any other method is a single point on those. For five abstractions of H from silanes and germane by H or Br atoms in the gas, whose measured activation energies are 0.03 to 0.22 eV, r²SCAN+rVV10 and HSE06-D3(BJ) gave no barrier, and CCSD(T) on r²SCAN+rVV10's paths was 67% too low, so all missed our mark. The highest step of one atom's removal didn't predict the measured activation energies of eight whole etches of Si and SiO₂, and missed our mark. Three of those, all by halogens or their atoms, had a stage for which no path to a stable product was found, and the other five were off by 0.8 eV on average (about 80%). RPBE has no dispersion term, so can put a state that dispersion binds, as it does a large adsorbed molecule, far too high. The methods' agreement is therefore also counted without it. A value “on a cluster” is a hybrid's on the slab, corrected to the named method on a cluster that is cut from it, and so isn't independent of that hybrid's."}, {"for": ["Si(111), with one F on each top Si atom; site 1; (*Si)₃SiF; bond to *Si (a back bond)"], "about": "Plane-wave PAW DFT on slabs in the DFT code, with no zero-point terms. A learned potential proposed the structures, r²SCAN+rVV10 converged them, and any other method is a single point on those. For five abstractions of H from silanes and germane by H or Br atoms in the gas, whose measured activation energies are 0.03 to 0.22 eV, r²SCAN+rVV10 and HSE06-D3(BJ) gave no barrier, and CCSD(T) on r²SCAN+rVV10's paths was 67% too low, so all missed our mark. The highest step of one atom's removal didn't predict the measured activation energies of eight whole etches of Si and SiO₂, and missed our mark. Three of those, all by halogens or their atoms, had a stage for which no path to a stable product was found, and the other five were off by 0.8 eV on average (about 80%). RPBE has no dispersion term, so can put a state that dispersion binds, as it does a large adsorbed molecule, far too high. The methods' agreement is therefore also counted without it."}], "members": [{"member": "Ge(100)-(2×1), with one F on each dimer atom; site 1; (*Ge)₂(*GeF)GeF; bond to *GeF (a dimer bond)", "note": "No saddle was found. Its own record lists a doubt. Its path was found by leading the etchant in along one line, and a free one may react elsewhere first.", "r²SCAN+rVV10": 0.0}, {"member": "Si(100)-(2×1), with one F on each dimer atom; site 1; (*Si)₂(*SiF)SiF; bond to *SiF (a dimer bond)", "note": "No saddle was found. Its own record lists a doubt. A search for the etchant's first reaction there has a record of its own. Its path was found by leading the etchant in along one line, and a free one may react elsewhere first.", "r²SCAN+rVV10": 0.0}, {"member": "Si(111), with one F on each top Si atom; site 1; (*Si)₃SiF; bond to *Si (a back bond)", "note": "The etchant first binds elsewhere (Si48–Cl73), so the path starts from there. One of its states has partly filled levels, and so no true spin state."}, {"member": "amorphous SiO₂ with 4.1 F per nm²; site 1; (*O)₃SiF; bond to *O (a back bond)", "note": "Its own record lists a doubt.", "r²SCAN+rVV10": 1.16, "CCSD(T) on a cluster": 1.6, "HSE06-D3(BJ)": 1.45, "rev-vdW-DF2": 1.02, "RPBE": 1.01, "ωB97M-V on a cluster": 1.87}, {"member": "β-Si₃N₄(0001) with 6.0 F and 6.0 NH per nm²; site 1; (*N)₂(*NH)SiF; bond to *NH (a back bond)", "note": "Its own record lists a doubt. Its saddle is very loose, or another motion's. It rests on a state in which the gas has taken part of an electron from the slab with no covalent bond, which semilocal DFT probably puts too low.", "r²SCAN+rVV10": 4.28, "CCSD(T) on a cluster": 4.41, "HSE06-D3(BJ)": 4.15, "rev-vdW-DF2": 4.21, "RPBE": 4.26, "ωB97M-V on a cluster": 4.35}], "agreement": {"margin": 0.03, "all methods but CCSD(T) on a cluster and RPBE and ωB97M-V on a cluster": {"on_each_member's_sign": {"agree": 2, "disagree": 0}, "on_each_pair's_order": {"agree": 1, "disagree": 0}}, "all methods": {"on_each_member's_sign": {"agree": 2, "disagree": 0}, "on_each_pair's_order": {"agree": 1, "disagree": 0}}, "HSE06-D3(BJ) against r²SCAN+rVV10": {"on_each_member's_sign": {"agree": 2, "disagree": 0}, "on_each_pair's_order": {"agree": 1, "disagree": 0}, "mean_difference": 0.08, "mean_absolute_difference_as_percent_of_the_mean_size": 7.7, "mean_absolute_difference_in_changes_between_members_as_percent_of_their_mean_size": 13.5}, "rev-vdW-DF2 against r²SCAN+rVV10": {"on_each_member's_sign": {"agree": 2, "disagree": 0}, "on_each_pair's_order": {"agree": 1, "disagree": 0}, "mean_difference": -0.105, "mean_absolute_difference_as_percent_of_the_mean_size": 3.9, "mean_absolute_difference_in_changes_between_members_as_percent_of_their_mean_size": 2.2}, "CCSD(T) on a cluster against r²SCAN+rVV10": {"on_each_member's_sign": {"agree": 2, "disagree": 0}, "on_each_pair's_order": {"agree": 1, "disagree": 0}, "mean_difference": 0.285, "mean_absolute_difference_as_percent_of_the_mean_size": 10.5, "mean_absolute_difference_in_changes_between_members_as_percent_of_their_mean_size": 9.9}, "RPBE against r²SCAN+rVV10": {"on_each_member's_sign": {"agree": 2, "disagree": 0}, "on_each_pair's_order": {"agree": 1, "disagree": 0}, "mean_difference": -0.085, "mean_absolute_difference_as_percent_of_the_mean_size": 3.1, "mean_absolute_difference_in_changes_between_members_as_percent_of_their_mean_size": 4.2}, "ωB97M-V on a cluster against r²SCAN+rVV10": {"on_each_member's_sign": {"agree": 2, "disagree": 0}, "on_each_pair's_order": {"agree": 1, "disagree": 0}, "mean_difference": 0.39, "mean_absolute_difference_as_percent_of_the_mean_size": 14.3, "mean_absolute_difference_in_changes_between_members_as_percent_of_their_mean_size": 20.5}}}, {"quantity": "the saddle's energy from the gas, in eV", "methods_and_checks": [{"for": ["Ge(100)-(2×1), with one F on each dimer atom; site 1; (*Ge)₂(*GeF)GeF; bond to *GeF (a dimer bond)", "Si(100)-(2×1), with one F on each dimer atom; site 1; (*Si)₂(*SiF)SiF; bond to *SiF (a dimer bond)", "amorphous SiO₂ with 4.1 F per nm²; site 1; (*O)₃SiF; bond to *O (a back bond)", "β-Si₃N₄(0001) with 6.0 F and 6.0 NH per nm²; site 1; (*N)₂(*NH)SiF; bond to *NH (a back bond)"], "about": "Plane-wave PAW DFT on slabs in the DFT code, with no zero-point terms. A learned potential proposed the structures, r²SCAN+rVV10 converged them, and any other method is a single point on those. For five abstractions of H from silanes and germane by H or Br atoms in the gas, whose measured activation energies are 0.03 to 0.22 eV, r²SCAN+rVV10 and HSE06-D3(BJ) gave no barrier, and CCSD(T) on r²SCAN+rVV10's paths was 67% too low, so all missed our mark. The highest step of one atom's removal didn't predict the measured activation energies of eight whole etches of Si and SiO₂, and missed our mark. Three of those, all by halogens or their atoms, had a stage for which no path to a stable product was found, and the other five were off by 0.8 eV on average (about 80%). RPBE has no dispersion term, so can put a state that dispersion binds, as it does a large adsorbed molecule, far too high. The methods' agreement is therefore also counted without it. A value “on a cluster” is a hybrid's on the slab, corrected to the named method on a cluster that is cut from it, and so isn't independent of that hybrid's."}, {"for": ["Si(111), with one F on each top Si atom; site 1; (*Si)₃SiF; bond to *Si (a back bond)"], "about": "Plane-wave PAW DFT on slabs in the DFT code, with no zero-point terms. A learned potential proposed the structures, r²SCAN+rVV10 converged them, and any other method is a single point on those. For five abstractions of H from silanes and germane by H or Br atoms in the gas, whose measured activation energies are 0.03 to 0.22 eV, r²SCAN+rVV10 and HSE06-D3(BJ) gave no barrier, and CCSD(T) on r²SCAN+rVV10's paths was 67% too low, so all missed our mark. The highest step of one atom's removal didn't predict the measured activation energies of eight whole etches of Si and SiO₂, and missed our mark. Three of those, all by halogens or their atoms, had a stage for which no path to a stable product was found, and the other five were off by 0.8 eV on average (about 80%). RPBE has no dispersion term, so can put a state that dispersion binds, as it does a large adsorbed molecule, far too high. The methods' agreement is therefore also counted without it."}], "members": [{"member": "Ge(100)-(2×1), with one F on each dimer atom; site 1; (*Ge)₂(*GeF)GeF; bond to *GeF (a dimer bond)", "note": "A path with no barrier was found. Its path was found by leading the etchant in along one line, and a free one may react elsewhere first."}, {"member": "Si(100)-(2×1), with one F on each dimer atom; site 1; (*Si)₂(*SiF)SiF; bond to *SiF (a dimer bond)", "note": "A path with no barrier was found. A search for the etchant's first reaction there has a record of its own. Its path was found by leading the etchant in along one line, and a free one may react elsewhere first."}, {"member": "Si(111), with one F on each top Si atom; site 1; (*Si)₃SiF; bond to *Si (a back bond)", "note": "The etchant first binds elsewhere (Si48–Cl73), so the path starts from there. One of its states has partly filled levels, and so no true spin state."}, {"member": "amorphous SiO₂ with 4.1 F per nm²; site 1; (*O)₃SiF; bond to *O (a back bond)", "note": "Its own record lists a doubt.", "r²SCAN+rVV10": 0.78, "CCSD(T) on a cluster": 1.41, "HSE06-D3(BJ)": 0.97, "rev-vdW-DF2": 0.65, "RPBE": 1.01, "ωB97M-V on a cluster": 1.13}, {"member": "β-Si₃N₄(0001) with 6.0 F and 6.0 NH per nm²; site 1; (*N)₂(*NH)SiF; bond to *NH (a back bond)", "note": "Its own record lists a doubt. Its saddle is very loose, or another motion's. ", "r²SCAN+rVV10": 3.78, "CCSD(T) on a cluster": 4.41, "HSE06-D3(BJ)": 4.06, "rev-vdW-DF2": 3.52, "RPBE": 4.1, "ωB97M-V on a cluster": 4.35}], "agreement": {"margin": 0.03, "all methods but CCSD(T) on a cluster and RPBE and ωB97M-V on a cluster": {"on_each_member's_sign": {"agree": 2, "disagree": 0}, "on_each_pair's_order": {"agree": 1, "disagree": 0}}, "all methods": {"on_each_member's_sign": {"agree": 2, "disagree": 0}, "on_each_pair's_order": {"agree": 1, "disagree": 0}}, "HSE06-D3(BJ) against r²SCAN+rVV10": {"on_each_member's_sign": {"agree": 2, "disagree": 0}, "on_each_pair's_order": {"agree": 1, "disagree": 0}, "mean_difference": 0.235, "mean_absolute_difference_as_percent_of_the_mean_size": 10.3, "mean_absolute_difference_in_changes_between_members_as_percent_of_their_mean_size": 3.0}, "rev-vdW-DF2 against r²SCAN+rVV10": {"on_each_member's_sign": {"agree": 2, "disagree": 0}, "on_each_pair's_order": {"agree": 1, "disagree": 0}, "mean_difference": -0.195, "mean_absolute_difference_as_percent_of_the_mean_size": 8.6, "mean_absolute_difference_in_changes_between_members_as_percent_of_their_mean_size": 4.3}, "CCSD(T) on a cluster against r²SCAN+rVV10": {"on_each_member's_sign": {"agree": 2, "disagree": 0}, "on_each_pair's_order": {"agree": 1, "disagree": 0}, "mean_difference": 0.63, "mean_absolute_difference_as_percent_of_the_mean_size": 27.6, "mean_absolute_difference_in_changes_between_members_as_percent_of_their_mean_size": 0.0}, "RPBE against r²SCAN+rVV10": {"on_each_member's_sign": {"agree": 2, "disagree": 0}, "on_each_pair's_order": {"agree": 1, "disagree": 0}, "mean_difference": 0.275, "mean_absolute_difference_as_percent_of_the_mean_size": 12.1, "mean_absolute_difference_in_changes_between_members_as_percent_of_their_mean_size": 3.0}, "ωB97M-V on a cluster against r²SCAN+rVV10": {"on_each_member's_sign": {"agree": 2, "disagree": 0}, "on_each_pair's_order": {"agree": 1, "disagree": 0}, "mean_difference": 0.46, "mean_absolute_difference_as_percent_of_the_mean_size": 20.2, "mean_absolute_difference_in_changes_between_members_as_percent_of_their_mean_size": 7.3}}}, {"quantity": "the reaction energy, in eV", "methods_and_checks": [{"for": ["Ge(100)-(2×1), with one F on each dimer atom; site 1; (*Ge)₂(*GeF)GeF; bond to *GeF (a dimer bond)", "Si(100)-(2×1), with one F on each dimer atom; site 1; (*Si)₂(*SiF)SiF; bond to *SiF (a dimer bond)", "amorphous SiO₂ with 4.1 F per nm²; site 1; (*O)₃SiF; bond to *O (a back bond)", "β-Si₃N₄(0001) with 6.0 F and 6.0 NH per nm²; site 1; (*N)₂(*NH)SiF; bond to *NH (a back bond)"], "about": "Plane-wave PAW DFT on slabs in the DFT code, with no zero-point terms. A learned potential proposed the structures, r²SCAN+rVV10 converged them, and any other method is a single point on those. For five abstractions of H from silanes and germane by H or Br atoms in the gas, whose measured activation energies are 0.03 to 0.22 eV, r²SCAN+rVV10 and HSE06-D3(BJ) gave no barrier, and CCSD(T) on r²SCAN+rVV10's paths was 67% too low, so all missed our mark. The highest step of one atom's removal didn't predict the measured activation energies of eight whole etches of Si and SiO₂, and missed our mark. Three of those, all by halogens or their atoms, had a stage for which no path to a stable product was found, and the other five were off by 0.8 eV on average (about 80%). RPBE has no dispersion term, so can put a state that dispersion binds, as it does a large adsorbed molecule, far too high. The methods' agreement is therefore also counted without it. A value “on a cluster” is a hybrid's on the slab, corrected to the named method on a cluster that is cut from it, and so isn't independent of that hybrid's."}, {"for": ["Si(111), with one F on each top Si atom; site 1; (*Si)₃SiF; bond to *Si (a back bond)"], "about": "Plane-wave PAW DFT on slabs in the DFT code, with no zero-point terms. A learned potential proposed the structures, r²SCAN+rVV10 converged them, and any other method is a single point on those. For five abstractions of H from silanes and germane by H or Br atoms in the gas, whose measured activation energies are 0.03 to 0.22 eV, r²SCAN+rVV10 and HSE06-D3(BJ) gave no barrier, and CCSD(T) on r²SCAN+rVV10's paths was 67% too low, so all missed our mark. The highest step of one atom's removal didn't predict the measured activation energies of eight whole etches of Si and SiO₂, and missed our mark. Three of those, all by halogens or their atoms, had a stage for which no path to a stable product was found, and the other five were off by 0.8 eV on average (about 80%). RPBE has no dispersion term, so can put a state that dispersion binds, as it does a large adsorbed molecule, far too high. The methods' agreement is therefore also counted without it."}], "members": [{"member": "Ge(100)-(2×1), with one F on each dimer atom; site 1; (*Ge)₂(*GeF)GeF; bond to *GeF (a dimer bond)", "note": "Its own record lists a doubt.", "r²SCAN+rVV10": -2.55, "HSE06-D3(BJ)": -2.4, "rev-vdW-DF2": -2.53, "RPBE": -1.87, "ωB97M-V on a cluster": -2.46}, {"member": "Si(100)-(2×1), with one F on each dimer atom; site 1; (*Si)₂(*SiF)SiF; bond to *SiF (a dimer bond)", "note": "Its own record lists a doubt. A search for the etchant's first reaction there has a record of its own.", "r²SCAN+rVV10": -2.31, "CCSD(T) on a cluster": -2.05, "HSE06-D3(BJ)": -2.23, "rev-vdW-DF2": -2.22, "RPBE": -1.69, "ωB97M-V on a cluster": -2.21}, {"member": "Si(111), with one F on each top Si atom; site 1; (*Si)₃SiF; bond to *Si (a back bond)", "note": "Its own record lists a doubt. One of its states has partly filled levels, and so no true spin state. It's to the lowest product found. The path's own is -1.60 eV in r²SCAN+rVV10.", "r²SCAN+rVV10": -1.71, "HSE06-D3(BJ)": -1.55, "rev-vdW-DF2": -1.65, "RPBE": -1.06}, {"member": "amorphous SiO₂ with 4.1 F per nm²; site 1; (*O)₃SiF; bond to *O (a back bond)", "note": "Its own record lists a doubt. It's to the lowest product found, which is at another bond or site than the path. The path's own is +0.76 eV in r²SCAN+rVV10.", "r²SCAN+rVV10": 0.17, "CCSD(T) on a cluster": 0.47, "HSE06-D3(BJ)": 0.17, "rev-vdW-DF2": 0.17, "RPBE": -0.08, "ωB97M-V on a cluster": 0.28}, {"member": "β-Si₃N₄(0001) with 6.0 F and 6.0 NH per nm²; site 1; (*N)₂(*NH)SiF; bond to *NH (a back bond)", "note": "Other bonds changed too, so its value isn't this step's. "}], "agreement": {"margin": 0.03, "all methods but RPBE and ωB97M-V on a cluster and CCSD(T) on a cluster": {"on_each_member's_sign": {"agree": 4, "disagree": 0}, "on_each_pair's_order": {"agree": 6, "disagree": 0}}, "all methods": {"on_each_member's_sign": {"agree": 3, "disagree": 1}, "on_each_pair's_order": {"agree": 6, "disagree": 0}}, "HSE06-D3(BJ) against r²SCAN+rVV10": {"on_each_member's_sign": {"agree": 4, "disagree": 0}, "on_each_pair's_order": {"agree": 6, "disagree": 0}, "mean_difference": 0.0975, "mean_absolute_difference_as_percent_of_the_mean_size": 5.8, "mean_absolute_difference_in_changes_between_members_as_percent_of_their_mean_size": 6.3}, "rev-vdW-DF2 against r²SCAN+rVV10": {"on_each_member's_sign": {"agree": 4, "disagree": 0}, "on_each_pair's_order": {"agree": 6, "disagree": 0}, "mean_difference": 0.0425, "mean_absolute_difference_as_percent_of_the_mean_size": 2.5, "mean_absolute_difference_in_changes_between_members_as_percent_of_their_mean_size": 3.5}, "RPBE against r²SCAN+rVV10": {"on_each_member's_sign": {"agree": 3, "disagree": 1}, "on_each_pair's_order": {"agree": 6, "disagree": 0}, "mean_difference": 0.425, "mean_absolute_difference_as_percent_of_the_mean_size": 32.6, "mean_absolute_difference_in_changes_between_members_as_percent_of_their_mean_size": 32.2}, "ωB97M-V on a cluster against r²SCAN+rVV10": {"on_each_member's_sign": {"agree": 3, "disagree": 0}, "on_each_pair's_order": {"agree": 3, "disagree": 0}, "mean_difference": 0.1, "mean_absolute_difference_as_percent_of_the_mean_size": 6.0, "mean_absolute_difference_in_changes_between_members_as_percent_of_their_mean_size": 0.7}, "CCSD(T) on a cluster against r²SCAN+rVV10": {"on_each_member's_sign": {"agree": 2, "disagree": 0}, "on_each_pair's_order": {"agree": 1, "disagree": 0}, "mean_difference": 0.28, "mean_absolute_difference_as_percent_of_the_mean_size": 22.6, "mean_absolute_difference_in_changes_between_members_as_percent_of_their_mean_size": 1.6}}}, {"quantity": "the adsorption energy, in eV", "methods_and_checks": ["Plane-wave PAW DFT on slabs in the DFT code, with no zero-point terms. A learned potential proposed the structures, r²SCAN+rVV10 converged them, and any other method is a single point on those. For five abstractions of H from silanes and germane by H or Br atoms in the gas, whose measured activation energies are 0.03 to 0.22 eV, r²SCAN+rVV10 and HSE06-D3(BJ) gave no barrier, and CCSD(T) on r²SCAN+rVV10's paths was 67% too low, so all missed our mark. The highest step of one atom's removal didn't predict the measured activation energies of eight whole etches of Si and SiO₂, and missed our mark. Three of those, all by halogens or their atoms, had a stage for which no path to a stable product was found, and the other five were off by 0.8 eV on average (about 80%). RPBE has no dispersion term, so can put a state that dispersion binds, as it does a large adsorbed molecule, far too high. The methods' agreement is therefore also counted without it. A value “on a cluster” is a hybrid's on the slab, corrected to the named method on a cluster that is cut from it, and so isn't independent of that hybrid's."], "members": [{"member": "amorphous SiO₂ with 4.1 F per nm²; site 1; (*O)₃SiF; bond to *O (a back bond)", "note": "Its own record lists a doubt.", "r²SCAN+rVV10": -0.37, "CCSD(T) on a cluster": -0.19, "HSE06-D3(BJ)": -0.25, "rev-vdW-DF2": -0.37, "RPBE": 0.26, "ωB97M-V on a cluster": -0.24}, {"member": "β-Si₃N₄(0001) with 6.0 F and 6.0 NH per nm²; site 1; (*N)₂(*NH)SiF; bond to *NH (a back bond)", "note": "Its own record lists a doubt. It rests on a state in which the gas has taken part of an electron from the slab with no covalent bond, which semilocal DFT probably puts too low.", "r²SCAN+rVV10": -0.5, "CCSD(T) on a cluster": 0.03, "HSE06-D3(BJ)": -0.08, "rev-vdW-DF2": -0.69, "RPBE": -0.16, "ωB97M-V on a cluster": 0.01}], "agreement": {"margin": 0.03, "all methods but CCSD(T) on a cluster and RPBE and ωB97M-V on a cluster": {"on_each_member's_sign": {"agree": 2, "disagree": 0}, "on_each_pair's_order": {"agree": 0, "disagree": 1}}, "all methods": {"on_each_member's_sign": {"agree": 0, "disagree": 1, "too_close_to_tell": 1}, "on_each_pair's_order": {"agree": 0, "disagree": 1}}, "HSE06-D3(BJ) against r²SCAN+rVV10": {"on_each_member's_sign": {"agree": 2, "disagree": 0}, "on_each_pair's_order": {"agree": 0, "disagree": 1}, "mean_difference": 0.27, "mean_absolute_difference_as_percent_of_the_mean_size": 62.1, "mean_absolute_difference_in_changes_between_members_as_percent_of_their_mean_size": 230.8}, "rev-vdW-DF2 against r²SCAN+rVV10": {"on_each_member's_sign": {"agree": 2, "disagree": 0}, "on_each_pair's_order": {"agree": 1, "disagree": 0}, "mean_difference": -0.095, "mean_absolute_difference_as_percent_of_the_mean_size": 21.8, "mean_absolute_difference_in_changes_between_members_as_percent_of_their_mean_size": 146.2}, "CCSD(T) on a cluster against r²SCAN+rVV10": {"on_each_member's_sign": {"agree": 1, "disagree": 0, "too_close_to_tell": 1}, "on_each_pair's_order": {"agree": 0, "disagree": 1}, "mean_difference": 0.355, "mean_absolute_difference_as_percent_of_the_mean_size": 81.6, "mean_absolute_difference_in_changes_between_members_as_percent_of_their_mean_size": 269.2}, "RPBE against r²SCAN+rVV10": {"on_each_member's_sign": {"agree": 1, "disagree": 1}, "on_each_pair's_order": {"agree": 1, "disagree": 0}, "mean_difference": 0.485, "mean_absolute_difference_as_percent_of_the_mean_size": 111.5, "mean_absolute_difference_in_changes_between_members_as_percent_of_their_mean_size": 223.1}, "ωB97M-V on a cluster against r²SCAN+rVV10": {"on_each_member's_sign": {"agree": 1, "disagree": 0, "too_close_to_tell": 1}, "on_each_pair's_order": {"agree": 0, "disagree": 1}, "mean_difference": 0.32, "mean_absolute_difference_as_percent_of_the_mean_size": 73.6, "mean_absolute_difference_in_changes_between_members_as_percent_of_their_mean_size": 292.3}}}]}